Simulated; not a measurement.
{"formula": "Ba2Zn4Sn3Ge", "space_group": "P-4m2", "property": "optical response and colour of a metal", "method": {"name": "r²SCAN", "program": "dft", "known_error": "In our tests on 21 metals, its reflectance near 633 nm missed the measured one by 4 percentage points in the median, but by 19 to 28 in copper, TiN and AuAl₂, and in an earlier test by 38 in VN."}, "notes": ["The spectrum is that of independent particles, without local fields or spin–orbit coupling. The free electrons' damping isn't calculated, but taken as 0.1 eV. The transitions between bands are smeared by 0.1 eV, and their lifetimes, which would smooth peaks and dips, are left out.", "A reflectance is a flat surface's at normal incidence, and the colour is that of its mirror reflection in daylight. They and ε are means over polarisations. The film is free-standing and has that mean ε, and the sunlight is AM1.5G. The sphere is far smaller than the wavelength, and a value for a range is a mean over photon energy.", "The lowest plasmon is taken as the first energy at which ε₁ rises through zero with an ε₂ under 2, or under 5 if that zero is sharp. The strongest peak of energy loss can lie far higher. Over 8 eV ε₁ often grazes zero, so the plasmon can be many eV wide, and another zero could have counted. Its energy hasn't been tested against measurement."], "values": {"unscreened_plasma_energy_of_free_electrons_eV": 4.62, "least_unscreened_plasma_energy_over_polarisations_eV": 2.29, "polarisation_of_plasmon_and_onset": "across c", "lowest_plasmon_eV": 11.54, "interband_onset_eV": null, "reflectance_percent": {"450 nm": 56, "550 nm": 55, "633 nm": 51, "650 nm": 51}, "permittivity_at_633_nm": {"ε1": 8.2, "ε2": 23}, "interband_ε2": {"0.5 eV": 38, "0.75 eV": 21, "1 eV": 11, "1.25 eV": 8.9, "1.5 eV": 14, "2 eV": 23, "3 eV": 18, "5 eV": 5.7}, "colour_CIELAB": {"L*": 79, "a*": -2, "b*": -2, "C*": 3}, "sunlight_absorbed_by_an_opaque_piece_percent": 43, "daylight_through_a_10_nm_film_percent": 18, "width_of_hyperbolic_range_eV": 0.31, "absorption_of_a_small_sphere_in_water_um2_per_um3": {"400 to 700 nm": 12, "700 to 1350 nm": 6.4}, "mean_interband_ε2_from_800_to_2500_nm": 16}, "structure": {"cell": {"a": 4.698, "c": 11.174}, "sites": [["Ba", "2g", 0, 0.5, 0.2495], ["Zn", "1a", 0, 0, 0], ["Zn", "1b", 0.5, 0.5, 0], ["Zn", "2g", 0, 0.5, 0.6266], ["Sn", "1c", 0.5, 0.5, 0.5], ["Sn", "2g", 0, 0.5, 0.8687], ["Ge", "1d", 0, 0, 0.5]], "relaxed_in": "r²SCAN", "starting_structure": "a calculated one from the Alexandria database"}, "ground_state": {"method": "r²SCAN", "program": "dft", "energy_above_hull_meV_per_atom": 18, "magnetic_order": "none"}, "notes_on_the_results": {"notes": ["The free electrons' plasma energy is 4.62 eV (5.4 across c and 2.3 along c). The plasmon is given for light polarised across c, where the crystal conducts best. That polarisation's ε₁ first rises through zero at 1.48 eV, but with an ε₂ of 11 that is too damped to count as a plasmon. The lowest zero that is sharp, or has little loss, is the plasmon at 11.54 eV.", "Up to 8 eV, the mean ε₂ of the transitions between bands has a local peak of 24 at 2.3 eV. For light polarised across c, the ε₂ of the transitions between bands is already over 1 at 0.3 eV, the lowest energy that is looked at, so no onset is given. A clear window, in which it stays under 1 just above the plasmon, is looked for only where the plasmon lies under 5 eV.", "At 633 nm, depending on the polarisation, it reflects 49% across c and 55% along c, a contrast of 6 points.", "Between 0.5 and 5 eV, a small sphere of it in water absorbs with its most prominent peak at 1.41 eV, where its cross-section for each volume is 9.7 μm² per μm³ and ε is −2.6 + 11i for the polarisation that absorbs most. By 5 eV that cross-section has risen further, to 89. The sphere's plasmon needs ε₁ near −3.5 and a small ε₂.", "From 0.90 eV to 1.21 eV the crystal is hyperbolic: ε₁ is negative for one polarisation and positive for another, and in both larger in size than ε₂. The loss matters least at 0.98 eV, where ε is −28 + 18i across c and 11 + 6.7i along c. Its lower end is set by the positive ε₁, and just beyond it ε is 7.5 + 7.6i along c. Its upper end is set by the negative ε₁, and just beyond it ε is −11 + 12i across c."]}, "run_times": {"this_property": ["r²SCAN single point with independent-particle optics (10 atoms, 256 k-points, 128-point k-mesh for the optics, 143 bands, k·p interpolation between the k-points): 1.9 min on 4 vCPUs (AMD EPYC)."]}}